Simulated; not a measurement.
{"formula": "Li3RhH6", "space_group": "Pnma", "property": "Bader charges", "method": {"name": "r²SCAN, with Bader's analysis of the density", "program": "our DFT code", "known_error": "In our tests on over 100 crystals, our DFT code's and VASP's mean charges of an element differed by 0.01 e in the median, and by about 0.3 e at most, in perchlorates, where our DFT code's match a calculation with all the electrons."}, "notes": ["A Bader charge is not an oxidation state: in a salt it's usually smaller, and in an alloy it also counts how the atoms share the space.", "Our own script averages the atoms' charges, and gives any maximum of the density on a bond between two like atoms of a non-metal or metalloid to those atoms.", "The remaining notes are on the crystal's structure and ground state.", "The gap in r²SCAN is typically 20 to 30% too narrow, by our tests."], "structure": {"cell": {"a": 8.43, "b": 4.729, "c": 8.467}, "sites": [["Li", "4c", 0.0427, 0.25, 0.1299], ["Li", "4c", 0.2236, 0.25, 0.7479], ["Li", "4c", 0.3995, 0.25, 0.0229], ["Rh", "4c", 0.2258, 0.25, 0.3967], ["H", "4c", 0.1171, 0.25, 0.5578], ["H", "4c", 0.3286, 0.25, 0.2345], ["H", "8d", 0.106, 0.0079, 0.3244], ["H", "8d", 0.1546, 0.5037, 0.9665]], "relaxed_in": "r²SCAN", "starting_structure": "a calculated one from the Materials Project"}, "values": {"mean_charges_e": {"Li": 0.89, "Rh": -0.04, "H": -0.44}, "mean_basin_volumes_Å3": {"Li": 3.6, "Rh": 18.7, "H": 9.1}}, "ground_state": {"method": "r²SCAN", "program": "our DFT code", "energy_above_hull_meV_per_atom": 0, "magnetic_order": "none"}, "run_times": {"this_property": ["Our DFT code, r²SCAN single point with Bader charges (40 atoms, 128 k-points): 12 s on 16 vCPUs (AMD EPYC)."]}}